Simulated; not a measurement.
{"formula": "YZr3Co8", "space_group": "R3m", "property": "magnetic moments under pressure", "method": {"name": "r²SCAN, from cells of slightly less and more volume with the shape and atoms relaxed, at 0 K", "program": "dft", "known_error": "In our tests of r²SCAN on three strongly magnetic metals, the net moment's fall with pressure was within 12% of the measured one in two of them, but three times too small in YFe₂, and in 29 crystals whose d ln m/d ln V was 1 or more, another meta-GGA found no magnetic order in half, and typically differed by a factor of two in the rest."}, "notes": ["The remaining notes are on the crystal's structure and ground state.", "r²SCAN puts the magnetic metals Cr, Fe and Co too low in energy beside many of their compounds, so one that has been made can seem unstable, most of all where that element is among its competing phases.", "r²SCAN can give a metal moments that are too large, or that the real one lacks, and can choose the wrong order."], "values": {"log_moment_slope_with_log_volume": 1.71, "hydrostatic_bulk_modulus_GPa": 150}, "structure": {"cell": {"a": 4.944, "c": 24.258}, "sites": [["Y", "3a", 0, 0, 0], ["Zr", "3a", 0, 0, 0.1258], ["Zr", "3a", 0, 0, 0.5004], ["Zr", "3a", 0, 0, 0.6242], ["Co", "3a", 0, 0, 0.3126], ["Co", "3a", 0, 0, 0.8127], ["Co", "9b", 0.1658, 0.8342, 0.3976], ["Co", "9b", 0.1678, 0.8322, 0.8945]], "relaxed_in": "r²SCAN", "starting_structure": "a calculated one from the Alexandria database"}, "ground_state": {"method": "r²SCAN", "program": "dft", "energy_above_hull_meV_per_atom": 55, "magnetic_order": "ferromagnetic"}, "notes_on_the_results": {"notes": ["With 2% less and more volume (steps of 0.02 in ln V), and the shape and atoms relaxed, in the same magnetic order, the pressure changes by +3.14 and −2.86 GPa, which is a bulk modulus of 150 GPa. Each 1% of volume changes a by 0.33% and c by 0.34%.", "The integral of the spin density's size, which is 1.20 μB per atom, changes by −3.41% when squeezed and by +3.44% when stretched, so d ln m/d ln V is 1.71. The net moment changes by −0.139 and +0.148 μB per formula unit."]}, "run_times": {"this_property": ["r²SCAN relaxation in a fixed cell, 5 runs (12 atoms, 500 k-points, spin-polarised): from 35 s (1 step) to 2.8 min (4 steps) on 16 vCPUs (Intel Xeon), summing to 7.4 min."]}}